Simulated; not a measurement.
{"formula": "LaPdZn", "space_group": "P6_3/mmc", "property": "orbital make-up of the electronic states", "method": {"name": "r²SCAN, with Löwdin's projections of the states", "program": "our DFT code", "known_error": "In our tests on 61 crystals, our DFT code and VASP agreed within 0.05 eV on a centre and 1 point on a share nine times in ten, but another choice of orbitals often changes a share by 10 to 60% of itself, and typically moves a centre by 0.1 eV, or by 0.3 for an early metal's d and 0.7 for a metal's p."}, "notes": ["Our DFT code projects the states on free atoms' orbitals, made orthogonal by Löwdin's method, and our own script averages over energy, so counts and shares are approximate.", "A shell's centre is the mean energy of the middle 80% of its filled states, over all its element's atoms, and its marks are the means around their 10% and 90% points. Its count includes its share of the bonds, so a formally empty shell has one too.", "In our tests against measurement (in arXiv:1505.05245 and arXiv:2007.11150), r²SCAN put the d states of Zn and Cd 1.6 to 3.2 eV too high.", "Energies are from the Fermi level, and states are counted down to −12 eV, or −17 for La 5d and Zn 3d. A shell may have gaps between its marks, so its centre is a mean and needn't be a level. Weight in a distant band can pull a mark far out, and the centre too.", "Densities of states are of both spins, and are converged to about 5%, except beside narrow peaks and in dips. Those at the Fermi level are averaged over about 0.1 eV, so beside a steep edge they take in its tail.", "The rest of the states lies in shells that aren't named, such as most elements' outer s, or in no orbital, as between the atoms. Most metals' empty p shells aren't projected on, so their neighbours' counts and shares take in part of that weight.", "The d shell of La is wide enough to take in part of the neighbours' states, so its weight in the filled states and at the Fermi level can be too high.", "The f shell of La is empty in the free atom, so its count is mixed in from other states, and its weight in the filled states and at the Fermi level depends much on the projection."], "caution": "The crystal's structure or ground state is in some doubt; see the notes after the results.", "structure": {"cell": {"a": 4.473, "c": 7.799}, "sites": [["La", "2a", 0, 0, 0], ["Pd", "2c", "1/3", "2/3", 0.25], ["Zn", "2d", "1/3", "2/3", 0.75]], "relaxed_in": "r²SCAN", "starting_structure": "a calculated one from the Open Quantum Materials Database"}, "values": {"filled_shells": {"La 5d": {"electrons_per_atom": 2.3, "centre_eV": -2.2, "lower_mark_eV": -5.1, "upper_mark_eV": -0.2}, "La 4f": {"electrons_per_atom": 0.2, "centre_eV": -1.83, "lower_mark_eV": -4.4, "upper_mark_eV": -0.2}, "Pd 4d": {"electrons_per_atom": 9.4, "centre_eV": -3.21, "lower_mark_eV": -4.1, "upper_mark_eV": -2.5}, "Zn 3d": {"electrons_per_atom": 9.9, "centre_eV": -7.42, "lower_mark_eV": -7.5, "upper_mark_eV": -7.4}}, "states_at_the_fermi_level_per_eV_per_atom": 0.61, "mean_states_per_eV_per_atom_in_ranges_from_the_fermi_level": {"−1.5 to 0 eV": 0.44, "−0.3 to 0 eV": 0.7, "0 to 0.3 eV": 0.61, "0 to 1.5 eV": 0.89}, "shares_at_the_fermi_level_percent": {"La 5d": 53, "Pd 4d": 7, "La 4f": 6, "the rest": 33}, "states_at_the_fermi_level_per_eV_per_atom_of_its_element": {"La 5d": 0.98, "La 4f": 0.11, "Pd 4d": 0.13, "Zn 3d": 0.007}}, "ground_state": {"method": "r²SCAN", "program": "our DFT code", "energy_above_hull_meV_per_atom": 15, "magnetic_order": "none"}, "notes_on_the_results": {"notes": ["Within 1.5 eV of the Fermi level the density of states, per eV and atom and averaged over about 0.1 eV, is highest (1.42) at +0.90 eV. It stays above half of that from +0.28 to +1.38 eV. Within 1.5 eV of the Fermi level it is lowest (0.24) at −0.95 eV.", "The remaining notes are on the crystal's structure and ground state.", "The crystal lies 15 meV per atom above another structure of this formula, one from the Materials Project in space group Pnma."]}, "run_times": {"this_property": ["Our DFT code, r²SCAN single point with density of states (6 atoms, 405 k-points, 2,601-point k-mesh for the density of states): 17 s on 4 vCPUs (AMD EPYC)."]}}